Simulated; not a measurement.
{"formula": "Ce10Si8O3", "space_group": "P6/mmm", "property": "a calculation that gave no result", "of": {"calculation": "relaxation and ground state"}, "method": {"name": "r²SCAN", "program": "dft"}, "structure": {"cell": {"a": 10.844, "c": 4.561}, "sites": [["Ce", "1a", 0, 0, 0], ["Ce", "3g", 0.5, 0, 0.5], ["Ce", "6l", 0.2105, 0.421, 0], ["Si", "2d", "1/3", "2/3", 0.5], ["Si", "6k", 0.2198, 0, 0.5], ["O", "3f", 0.5, 0, 0]], "relaxed_in": null, "starting_structure": "a measured one from the Crystallography Open Database"}, "notes_on_the_results": {"notes": ["It was stopped before it finished."]}, "run_times": {"relaxation_and_ground_state": ["The learned potential PET-MAD, first guess at the structure, which DFT may not use (21 atoms): 9 s on 4 vCPUs (AMD EPYC).", "r²SCAN single point, 2 runs (21 atoms): 3.1 min (144 k-points, light settings) and 9.6 min (45 k-points, spin-polarised) on 4 vCPUs (AMD EPYC).", "r²SCAN single point, 80 runs (spin-polarised): from 91 s (21 atoms, 144 k-points, light settings) to 2.3 h (42 atoms, 80 k-points, light settings) on 16 vCPUs (AMD EPYC), summing to 33 h.", "r²SCAN single point, 2 runs (42 atoms, spin-polarised): 2.1 h (80 k-points, light settings) and 2.4 h (120 k-points) on 32 vCPUs (AMD EPYC).", "r²SCAN relaxation, 4 runs (21 atoms, spin-polarised): from 4.2 min (128 k-points, 5 steps) to 8.0 min (275 k-points, 5 steps) on 16 vCPUs (AMD EPYC), summing to 27 min.", "r²SCAN relaxation (42 atoms, 48 k-points, spin-polarised, 8 steps): 3.3 h on 32 vCPUs (AMD EPYC).", "r²SCAN single point, with its SCF unconverged, 8 runs (spin-polarised): from 4.5 min (21 atoms, 144 k-points, light settings) to 90 min (42 atoms, 120 k-points) on 16 vCPUs (AMD EPYC), summing to 3.4 h.", "r²SCAN relaxation, with its SCF unconverged, 2 runs (42 atoms, 48 k-points, spin-polarised): 28 to 43 min each on 16 vCPUs (AMD EPYC).", "r²SCAN relaxation, unfinished (42 atoms, 48 k-points, spin-polarised): 5.0 h on 32 vCPUs (AMD EPYC).", "Together these used 1024 vCPU-hours."]}}